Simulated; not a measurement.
{"formula": "CaSbAsO6", "space_group": "P-31c", "property": "phonon spectrum", "method": {"name": "harmonic phonons by finite displacements in r²SCAN", "program": "The DFT code for the forces and phonopy 4.13 for the interpolation, with our own scripts for the force constants and sums", "known_error": "In our tests of r²SCAN on insulators without moments, the highest optical frequency at Γ, without any longitudinal shift, was typically 1.3% from the measured one (91 crystals) and the entropy at 298 K 1.2% (62), with nine in ten within about 6 and 4%, but one soft polar mode was 30% too low."}, "notes": ["The force constants are from frozen waves at 4 distinct wavevectors, on a superlattice that is at least 10 Å across.", "The LO–TO splitting is from Born charges and ε∞ found by perturbation theory with r²SCAN.", "The optical frequencies at Γ are without the shift of the longitudinal modes.", "The sums over the modes are given whether or not the crystal survives to each temperature, and leave out anharmonicity and thermal expansion.", "An instability between the calculated wavevectors could be missed, as could a weak one to a uniform strain.", "The Debye temperature is that of a Debye spectrum with the same mean frequency, and can lie far from the usual one, which rests on the sound waves.", "The dispersion's lines are in the reciprocal axes of the conventional cell, and run from Γ up to the wave that doubles the primitive cell. A point with * is interpolated, which is least sure for the lowest branches, and can make a real mode imaginary. At ζ = 0 the longitudinal modes have their shift for that direction.", "The values leave out spin–orbit coupling.", "The remaining notes are on the crystal's structure and ground state.", "The gap in r²SCAN is typically 20 to 30% too narrow, by our tests."], "values": {"has_imaginary_modes": false, "highest_frequency_cm-1": 734, "optical_frequencies_at_gamma_cm-1": [74, 74, 111, 167, 168, 176, 176, 194, 194, 209, 233, 233, 253, 253, 282, 319, 326, 327, 327, 336, 336, 347, 362, 379, 379, 382, 382, 492, 492, 502, 502, 526, 526, 538, 538, 579, 579, 580, 580, 591, 615, 641, 676, 680, 700, 704, 707, 707, 709, 709, 731], "highest_longitudinal_frequency_at_gamma_cm-1": 734, "frequencies_at_zone_boundary_cm-1": {"A": [50, 50, 50, 50, 78, 78, 169, 169, 186, 186, 186, 186, 242, 242, 242, 242, 268, 268, 329, 329, 332, 332, 332, 332, 356, 356, 380, 380, 380, 380, 496, 496, 496, 496, 533, 533, 533, 533, 580, 580, 580, 580, 618, 618, 678, 678, 702, 702, 708, 708, 708, 708, 732, 732], "M": [75, 85, 93, 124, 125, 148, 164, 177, 180, 197, 198, 215, 221, 239, 244, 249, 253, 262, 289, 293, 296, 310, 312, 318, 323, 331, 399, 402, 417, 434, 503, 504, 504, 505, 550, 557, 573, 580, 586, 597, 600, 611, 637, 639, 642, 643, 687, 692, 696, 707, 709, 711, 715, 720], "L": [90, 90, 99, 99, 134, 134, 180, 180, 182, 182, 204, 204, 235, 235, 242, 242, 258, 258, 294, 294, 302, 302, 318, 318, 325, 325, 401, 401, 426, 426, 502, 502, 505, 505, 555, 555, 577, 577, 592, 592, 606, 606, 624, 624, 654, 654, 692, 692, 695, 695, 712, 712, 717, 717]}, "dispersion_cm-1": {"(ζ, 0, 0)": {"ζ = 0": [0, 0, 0, 74, 74, 111, 167, 168, 176, 176, 194, 209, 209, 233, 236, 253, 253, 282, 319, 326, 327, 336, 336, 347, 356, 362, 379, 382, 382, 400, 492, 495, 502, 502, 526, 538, 538, 579, 579, 580, 580, 591, 615, 641, 676, 680, 694, 700, 704, 707, 709, 709, 731, 733], "ζ = 1/4*": [55, 72, 79, 95, 131, 141, 150, 160, 180, 190, 191, 193, 206, 236, 239, 249, 251, 262, 307, 311, 316, 326, 331, 334, 342, 348, 389, 392, 407, 418, 498, 504, 507, 513, 532, 535, 577, 580, 581, 588, 588, 594, 611, 637, 670, 678, 686, 692, 696, 701, 708, 710, 725, 728], "ζ = 1/2": [75, 85, 93, 124, 125, 148, 164, 177, 180, 197, 198, 215, 221, 239, 244, 249, 253, 262, 289, 293, 296, 310, 312, 318, 323, 331, 399, 402, 417, 434, 503, 504, 504, 505, 550, 557, 573, 580, 586, 597, 600, 611, 637, 639, 642, 643, 687, 692, 696, 707, 709, 711, 715, 720]}, "(ζ, ζ, 0)": {"ζ = 0": [0, 0, 0, 74, 74, 111, 167, 168, 176, 176, 194, 209, 209, 233, 236, 253, 253, 282, 319, 326, 327, 336, 336, 347, 356, 362, 379, 382, 382, 400, 492, 495, 502, 502, 526, 538, 538, 579, 579, 580, 580, 591, 615, 641, 676, 680, 694, 700, 704, 707, 709, 709, 731, 733], "ζ = 1/3*": [103, 103, 133, 133, 145, 145, 158, 158, 176, 176, 207, 216, 231, 236, 236, 241, 242, 242, 288, 288, 306, 306, 326, 326, 340, 341, 373, 373, 426, 444, 481, 484, 540, 546, 549, 549, 569, 569, 587, 587, 609, 633, 633, 638, 638, 639, 688, 688, 695, 695, 713, 713, 715, 719], "ζ = 1/2": [75, 85, 93, 124, 125, 148, 164, 177, 180, 197, 198, 215, 221, 239, 244, 249, 253, 262, 289, 293, 296, 310, 312, 318, 323, 331, 399, 402, 417, 434, 503, 504, 504, 505, 550, 557, 573, 580, 586, 597, 600, 611, 637, 639, 642, 643, 687, 692, 696, 707, 709, 711, 715, 720]}, "(0, 0, ζ)": {"ζ = 0": [0, 0, 0, 74, 74, 111, 168, 170, 176, 176, 194, 194, 233, 233, 253, 253, 257, 282, 319, 327, 327, 336, 336, 339, 347, 362, 379, 379, 382, 382, 492, 492, 502, 502, 526, 526, 538, 538, 579, 579, 580, 580, 615, 622, 676, 680, 700, 704, 707, 707, 709, 709, 731, 734], "ζ = 1/4*": [26, 26, 42, 68, 68, 102, 168, 170, 179, 179, 192, 192, 235, 235, 250, 250, 260, 277, 322, 329, 329, 335, 335, 336, 350, 360, 380, 380, 381, 381, 493, 493, 500, 500, 528, 528, 537, 537, 579, 579, 580, 580, 616, 621, 677, 680, 701, 703, 707, 707, 709, 709, 731, 734], "ζ = 1/2": [50, 50, 50, 50, 78, 78, 169, 169, 186, 186, 186, 186, 242, 242, 242, 242, 268, 268, 329, 329, 332, 332, 332, 332, 356, 356, 380, 380, 380, 380, 496, 496, 496, 496, 533, 533, 533, 533, 580, 580, 580, 580, 618, 618, 678, 678, 702, 702, 708, 708, 708, 708, 732, 732]}}, "density_of_states": {"bin_width_cm-1": 40, "percent_of_modes": [0, 2, 5, 5, 9, 6, 7, 7, 8, 4, 3, 0, 6, 6, 9, 6, 3, 13, 2]}, "mean_frequency_cm-1": 411, "mean_frequency_by_element_cm-1": {"Ca": 205, "Sb": 243, "As": 314, "O": 490}, "debye_temperature_of_the_mean_frequency_K": 788, "widest_gap_cm-1": 35, "branch_groups": [{"branches": 26, "range_cm-1": [0, 362], "kinetic_energy_percent": {"O": 44, "Ca": 23, "Sb": 19, "As": 14}}, {"branches": 4, "range_cm-1": [373, 445], "kinetic_energy_percent": {"O": 61, "As": 29}}, {"branches": 24, "range_cm-1": [480, 734], "kinetic_energy_percent": {"O": 92}}], "zero_point_energy_meV_per_atom": 76.4, "vibrational_free_energy_meV_per_atom": {"50 K": 76, "100 K": 75, "200 K": 68, "298 K": 55, "600 K": -21, "1000 K": -175}, "vibrational_entropy_J_per_K_mol_atoms": {"50 K": 0.9, "100 K": 3.5, "200 K": 10.1, "298 K": 16.3, "600 K": 30.7, "1000 K": 42.7}, "isochoric_heat_capacity_J_per_K_mol_atoms": {"50 K": 2.0, "100 K": 6.2, "200 K": 13.3, "298 K": 17.7, "600 K": 22.7, "1000 K": 24.1}, "isochoric_specific_heat_at_298_K_J_per_g_K": 0.48, "mean_on_site_force_constant_N_per_m": {"Ca": 111, "Sb": 633, "As": 568, "O": 258}, "rms_displacement_along_one_axis_at_298_K_Å": {"Ca": 0.081, "Sb": 0.062, "As": 0.062, "O": 0.079}, "rms_displacement_along_one_axis_at_0_K_Å": {"Ca": 0.048, "Sb": 0.03, "As": 0.033, "O": 0.053}, "rms_displacement_by_axis_at_298_K_Å": {"Ca": {"c": 0.073, "perpendicular to c": 0.085}, "Sb": {"c": 0.074, "perpendicular to c": 0.055}, "As": {"c": 0.071, "perpendicular to c": 0.056}, "O": {"c": 0.083, "perpendicular to c": 0.076}}}, "structure": {"cell": {"a": 5.058, "c": 10.092}, "sites": [["Ca", "2b", 0, 0, 0], ["Sb", "2c", "1/3", "2/3", 0.25], ["As", "2d", "2/3", "1/3", 0.25], ["O", "12i", 0.021, 0.3829, 0.6453]], "relaxed_in": "r²SCAN", "starting_structure": "a calculated one from the Alexandria database"}, "ground_state": {"method": "r²SCAN", "program": "dft", "energy_above_hull_meV_per_atom": 15, "magnetic_order": "none"}, "notes_on_the_results": {"notes": ["The zone's boundary is listed only where a wave doubles the cell. The softest mode there has 39% of its kinetic energy on Sb, 30% on O and 24% on As, and moves the atoms mostly perpendicular to c."]}, "run_times": {"this_property": ["r²SCAN single point (18 atoms, 96 k-points): 14 s on 4 vCPUs (AMD EPYC).", "r²SCAN single point, 47 runs: from 8 s (18 atoms, 96 k-points) to 24 s (36 atoms, 48 k-points) on 16 vCPUs (AMD EPYC), summing to 13 min.", "r²SCAN DFPT permittivity and Born charges with their ground state (18 atoms, 48 k-points, further k-points of its own for the field's response): 13 s on 16 vCPUs (AMD EPYC).", "phonopy, phonon spectrum and thermal properties from given force constants (18 atoms): 14 s on 4 vCPUs (Intel Xeon).", "phonopy, phonon density of states from given force constants (18 atoms): 7 s on 4 vCPUs (Intel Xeon).", "phonopy, phonon dispersion from given force constants (18 atoms): 3 s on 4 vCPUs (Intel Xeon).", "Together these used 3.7 vCPU-hours."]}}